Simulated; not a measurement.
{"formula": "CsCrP2Se5S2", "space_group": "C2", "property": "magnetic ordering temperature, exchange couplings and magnons", "method": {"name": "r²SCAN+rVV10 fit to collinear orders' energies, with a classical Monte Carlo", "program": "The DFT code and UppASD 6.0.2", "known_error": "On insulators in our tests, it came within a quarter of the measured ordering temperature for 8 of 17, and was mostly too high."}, "notes": ["The couplings are from the energies of collinear orders, with the relaxed crystal held. 10 runs were made, in cells of up to 22 atoms. The k-meshes have 18 to 24 points.", "The Curie–Weiss temperature is much rougher than an ordering temperature, and can have the wrong sign where couplings compete.", "A coupling's neighbours are the number of such pairs that an atom of its first site has, on average.", "With the same couplings, quantum spins S would have mean-field and Curie–Weiss temperatures (S + 1)/S times as large as these classical ones.", "For Cr, Mn, Fe and Ni, r²SCAN's couplings are about 1.2 to 2.2 times too strong (judging by Alaei et al., arXiv:2504.15764). Classical spins order too low, which partly hides that in the temperature.", "The remaining notes are on the crystal's structure and ground state.", "Without a U, the gap in r²SCAN+rVV10 of a compound with moments on an open d shell can be several times too narrow.", "r²SCAN+rVV10 can choose the wrong magnetic order, or give one to a crystal that really has none."], "caution": "Some of these results are doubtful; see the notes after them.", "structure": {"cell": {"a": 9.039, "b": 9.729, "c": 6.946, "beta": 99.29}, "sites": [["Cs", "2a", 0, 0, 0], ["Cr", "2b", 0, 0.5807, 0.5], ["P", "4c", 0.2013, 0.2395, 0.5767], ["Se", "2b", 0, 0.0944, 0.5], ["Se", "4c", 0.1472, 0.6118, 0.2197], ["Se", "4c", 0.1824, 0.7581, 0.6749], ["S", "4c", 0.1452, 0.4115, 0.7099]], "relaxed_in": "r²SCAN+rVV10", "starting_structure": "a calculated one from the Open Quantum Materials Database"}, "values": {"neel_temperature_K": 6.5, "mean_field_temperature_K": 20, "curie_weiss_temperature_K": -28, "model_keeps_the_order": true, "magnon_bandwidth_meV": 4.1, "fastest_magnon_speed_km_per_s": 3.1, "mean_spins_with_what_they_induce_μB": {"Cr": 3.0}, "chief_couplings": [{"pair": "Cr–Cr", "distance_Å": 6.64, "neighbours": 4, "spins": "opposed", "J_meV": -1.56}, {"pair": "Cr–Cr", "distance_Å": 9.04, "neighbours": 2, "spins": "parallel", "J_meV": -0.54}]}, "ground_state": {"method": "r²SCAN+rVV10", "program": "dft", "energy_above_hull_meV_per_atom": 0, "magnetic_order": "antiferromagnetic"}, "notes_on_the_results": {"notes": ["They are fitted to E = −Σ J e·e over pairs of unit vectors, so a positive J favours parallel spins. There are 4 couplings, out to 9.1 Å, which take in those of longer bonds. Of the couplings, 2 are too small to tell from none, and taken as none. The fit misses the energies by 0.11 meV per spin, where those energies span 6.3 meV per spin. So large a misfit could hide weak couplings that matter, so the results are rough.", "All of one atom's couplings add up to: Cr +5.14 meV. In such a sum each counts as positive where it favours this order. In the model, parallel spins lie 6.2 meV per spin above this order, with the structure held.", "In the model this order is stable against every small turn, so no spiral, canting or other order lies lower.", "In one direction its order has next to no stiffness, since its layers or chains are hardly coupled or since couplings cancel, and a lone layer or chain of such spins never quite orders. So the Monte Carlo's figure is only an estimate: the temperature at which the order spreads across the finite sample that was simulated, or across one of its layers. Whether and where the real crystal orders would depend on its anisotropy and on quantum fluctuations, which are left out.", "The magnons are from linear spin-wave theory without anisotropy. The long waves' speed in the slowest direction couldn't be settled."]}, "run_times": {"this_property": ["r²SCAN+rVV10 single point, 10 runs (22 atoms, spin-polarised): from 7 s to 23 s (both of those: 18 k-points) on 16 vCPUs, summing to 1.9 min.", "UppASD, classical Heisenberg Monte Carlo temperature scan with the model's ground state and spin waves (2 spins and 6 couplings per cell, supercells of some thousands of spins): 22 s on 16 vCPUs (AMD EPYC).", "Together these used 35 vCPU-minutes."]}}